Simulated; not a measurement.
{"formula": "Rb3Pb2NpS6", "space_group": "C2/m", "property": "magnetic ground state among collinear orders", "method": {"name": "r²SCAN+rVV10", "program": "dft", "known_error": "On compounds of Ce, Yb and the actinides in our tests, it told rightly whether a magnet has a net moment or is an antiferromagnet in 29 of 41, and gave moments to 30 of 43 that have no magnetic order."}, "notes": ["The moments are spins alone, and a site's is that within a sphere whose radius is about 0.4 of its atom's shortest bond.", "A label such as S1 counts that element's sites, in the structure's order.", "The values with spin–orbit coupling rest on a further run, with no atom moved and the spins started along c. All the others leave it out. A small change in an actinide's spin doesn't show that the coupling matters little.", "A partly filled 5f shell has several states in r²SCAN, and a calculation can end in one that is up to 0.1 eV per atom above the lowest, with another gap and another ranking of the magnetic orders.", "The moments on neptunium are the spins alone, without the orbital moment, which opposes the spin and is usually as large or larger. The real moments on neptunium, and their order, may be quite different, or they may vanish.", "r²SCAN puts the filled 5f levels of neptunium too high and the empty ones too low, so the real gap may be much wider than r²SCAN's.", "With spin–orbit coupling a gap in r²SCAN+rVV10 is usually too narrow, so it needn't be nearer the real one than the gap without."], "caution": "Some of these results are doubtful; see the notes after them.", "structure": {"cell": {"a": 7.336, "b": 12.614, "c": 7.839, "beta": 107.78}, "sites": [["Rb", "2a", 0, 0, 0], ["Rb", "4g", 0, 0.3226, 0], ["Pb", "4h", 0, 0.1667, 0.5], ["Np", "2d", 0, 0.5, 0.5], ["S", "4i", 0.2681, 0, 0.6996], ["S", "8j", 0.2171, 0.3497, 0.6978]], "relaxed_in": "r²SCAN+rVV10", "starting_structure": "a calculated one from the Alexandria database"}, "values": {"magnetic_order": "antiferromagnetic", "kind_of_order_is_decided_in_this_method": true, "net_moment_μB_per_formula_unit": 0.0, "site_moments_μB": {"Np": [2.42, -2.42], "S1": [0.09, -0.09], "S2": [0.07, -0.07]}, "with_spin_orbit": {"sizes_of_spin_moments_μB": {"Np": 2.22}}, "without_it_on_the_same_k_points": {"sizes_of_spin_moments_μB": {"Np": 2.42}}, "list_of_orders": [{"order": "the ground state's order (spins opposed in half of the Np–Np pairs at 7.30 Å, all at 7.34 Å and all at 7.84 Å)", "energy_meV_per_magnetic_atom": -3.1}, {"order": "spins opposed in half of the Np–Np pairs at 7.30 Å, all at 7.34 Å and none at 7.84 Å", "energy_meV_per_magnetic_atom": -3.0}, {"order": "spins opposed in none of the Np–Np pairs at 7.30 Å, none at 7.34 Å and all at 7.84 Å", "energy_meV_per_magnetic_atom": -0.5}, {"order": "spins opposed in all of the Np–Np pairs at 7.30 Å, none at 7.34 Å and all at 7.84 Å", "energy_meV_per_magnetic_atom": -0.3}, {"order": "parallel spins", "energy_meV_per_magnetic_atom": 0}]}, "ground_state": {"method": "r²SCAN+rVV10", "program": "dft", "energy_above_hull_meV_per_atom": 0}, "notes_on_the_results": {"notes": ["By their coarse meshes of k-points, the list's energies can be several meV off.", "Spins are opposed in half of the Np–Np pairs at 7.30 Å and in all at 7.34 Å. The spins form alternating (1 1 −1) layers, 5.5 Å apart. With its spins parallel, the net moment is 2.00 μB per formula unit, which counts the spin outside the spheres too.", "This is the lowest state found from seven collinear starts. The list's distances and energies, per Np, are from rougher runs with fewer k-points, on the structure relaxed from parallel spins. With the full k-points, and relaxed only where that promised a gain, this state lies 2.9 meV per Np below parallel spins. Relaxing this order promised next to no gain, so its structure is the one to which the parallel start relaxed. The list leaves out further states, from −0.1 up."]}}